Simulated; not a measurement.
{"formula": "AgMn(SeO4)2", "space_group": "C2/m", "property": "effective masses", "method": {"name": "r²SCAN without spin–orbit coupling or phonons, as the bare bands' conductivity masses, averaged over each edge's carriers at 300 K", "program": "The DFT code and BoltzTraP2 26.3.1", "known_error": "We have no test on magnets or on bands as narrow as its electrons', whose masses depend strongly on the functional, and whose real carriers often hop as small polarons."}, "notes": ["A carrier's mass is the harmonic mean over directions.", "The distance to the next band is the least at one k-point, among the states within 0.1 eV of the edge.", "The masses are averaged over magnetic domains.", "The moments are held in their order, which a real crystal may have lost at 300 K. Another order, even of nearly the same energy, can halve or double a heavy mass.", "The remaining notes are on the crystal's structure and ground state.", "r²SCAN can choose the wrong magnetic order, or give one to a crystal that really has none."], "caution": "Some of these results are doubtful; see the notes after them.", "values": {"electron_mass_mₑ": 3.4, "electron_masses_by_direction_mₑ": {"along b": 2.4, "at 2° from [10−1]": 2.9, "at 7° from [101]": 7.3}, "electron_density_of_states_mass_mₑ": 4.8, "effective_density_of_conduction_states_at_300_K_per_cm3": 2.6e+20, "distance_to_the_next_conduction_band_of_its_spin_eV": 1.22, "hole_mass_mₑ": 2.6, "hole_masses_by_direction_mₑ": {"at 2° from [10−1]": 0.99, "along b": 7.8, "at 4° from [101]": 43}, "hole_density_of_states_mass_mₑ": 8.0, "effective_density_of_valence_states_at_300_K_per_cm3": 5.7e+20, "distance_to_the_next_valence_band_of_its_spin_eV": 0.22}, "structure": {"cell": {"a": 7.993, "b": 5.551, "c": 7.284, "beta": 93.92}, "sites": [["Ag", "2a", 0, 0, 0], ["Mn", "2c", 0, 0, 0.5], ["Se", "4i", 0.3682, 0, 0.7259], ["O", "4i", 0.2342, 0, 0.5383], ["O", "4i", 0.2853, 0, 0.9217], ["O", "8j", 0.0136, 0.2566, 0.2935]], "relaxed_in": "r²SCAN", "starting_structure": "a calculated one, made by putting other elements into a structure from the Materials Project or the Crystallography Open Database and relaxing it with the learned potential PET-OMat"}, "ground_state": {"method": "r²SCAN", "program": "dft", "energy_above_hull_meV_per_atom": 67, "magnetic_order": "antiferromagnetic"}, "notes_on_the_results": {"notes": ["The gap of these bands, 0.65 eV, is well under HSE06's, 2.06, but HSE06 can overstate the gaps of such compounds, so either may be the nearer.", "The magnetic cell is twice as large as the crystal's primitive cell. That folds the bands, so the next band can be the same one, brought from another wavevector.", "The remaining notes are on the crystal's structure and ground state.", "Without a U, the gap in r²SCAN of a compound with moments on an open d shell can be several times too narrow."]}, "run_times": {"this_property": ["r²SCAN single point with band energies, 6 runs (24 atoms, 128 k-points, spin-polarised): from 29 s (bands at 2 k-points) to 81 s (bands at 274 k-points) on 16 vCPUs (AMD EPYC), summing to 5.9 min.", "BoltzTraP2, band interpolation and Boltzmann transport (24 atoms, 8 bands, 637 irreducible k-points): 16 s on 4 vCPUs (AMD EPYC).", "Together these used 95 vCPU-minutes."]}}